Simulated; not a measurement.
{"material": "monolayer GaSe on Al(111)", "family": "contacts to monolayer semiconductors", "design": {"channel": "GaSe", "contact": "Al", "face": null}, "system": "monolayer GaSe on Al(111)", "channel": "GaSe", "contact": "Al", "contact_structure": "fcc", "contact_face": "(111)", "method": "One unstrained sheet on a slab of the contact, relaxed in r²SCAN+rVV10 by our DFT code, with 0.1 eV of Gaussian smearing, from a structure that the learned potential PET-MAD had chosen and relaxed. The Fermi level and the electrostatic potential are from r²SCAN+rVV10 single points in our DFT code. The work of separation is from r²SCAN+rVV10 single points on the whole and its two parts, in our DFT code. The free sheet's HSE06 band edges, from our DFT code, with corrections for spin–orbit coupling and the k-mesh from r²SCAN+rVV10 in VASP 6.6.1 (our patched build), are placed by the electrostatic potential at the sheet's innermost atoms. The values are the cells' weighted mean. The sheet can shift the work function even of this contact's underside, so that is taken from a single point on each bare slab, with the contact's atoms left in place, in r²SCAN+rVV10 in our DFT code. The change in the vacuum level is counted from that bare underside too, so it includes any change that the sheet makes by moving the contact's top atoms.", "check_against_measurements": {"summary": "Against published spectra of 18 monolayers on clean conductors (such as those of Bruix et al.), hole barriers were 0.20 eV off (root mean square, and 0.64 at worst), and the change from one channel to another 0.13 eV off, while three monolayer transistors' electron barriers (Xing et al. and Liu et al.) were 0.16 to 0.63 eV under the calculated ones. The change from one contact to another is much less sure: in those spectra it was 0.23 eV off, no better than predicting no change (0.20), and in devices, mostly of thicker flakes that were calculated as one sheet, it was 0.34 eV off against 0.42, a gain that rests on one laboratory's series, with only 5 of 14 large calculated changes measured at half their size or more. One more measured contact gave no result, as its relaxation didn't settle. A later comparison, with one spectrum each of MoSSe, WSSe, PtTe₂, phosphorene, arsenene and PbI₂ (such as that of Sakano et al.), was worse: their hole barriers were 0.38 eV off (0.73 for phosphorene), and a change of channel 0.41 eV, against 0.73 for predicting none. Beyond those, only the dichalcogenides of Mo and W, PtSe₂, InSe and GaSe were compared. The other properties, the metallic compounds and most of the other contacts weren't.", "properties": {"electron barrier": {"bar": "missed, with an error of 0.23 eV in a change of contact in spectra, against 0.20 for predicting no change, though it met the bar in devices and, over all the spectra, for a change of channel", "least_change_taken_as_resolved": "0.45 eV"}, "hole barrier": {"bar": "missed, with an error of 0.23 eV in a change of contact in spectra, against 0.20 for predicting no change, though it met the bar in devices and, over all the spectra, for a change of channel", "least_change_taken_as_resolved": "0.45 eV"}}, "failed": {"a barrier's change between two contacts, against spectra": "an error in a change of 0.23 eV, against a bar of 0.40 and 0.20 for predicting no change, though it beat that against devices"}}, "limits": "This is an ideal, clean and static contact to an undoped sheet, unlike a metal that is evaporated straight onto one. The free sheet's edges are moved rigidly, which leaves out the contact's screening of the gap and the mixing of their states. Barriers read from transistors can be far lower. Only pure Fe, Co and Ni have spin, and no charge density wave is looked for, though a contact's free top layer can relax into one. A thin slab's work function and the change in its vacuum level swing with its thickness, and the sheet can settle differently on each slab. Here the two slabs' changes are 0.01 eV apart (0.2% of the work function).", "definitions": "The electron barrier is the sheet's conduction edge less the Fermi level, and the hole barrier the Fermi level less its valence edge. The spacing is between the two facing planes of atoms. The work of separation parts the two without letting either relax.", "free_sheet": {"structure": "GaSe type", "lattice_A": [3.75, 3.75], "ionisation_energy_eV": 6.312, "electron_affinity_eV": 3.324}, "values": {"electron_barrier_eV": 0.755, "hole_barrier_eV": 2.233, "work_function_of_slab_underside_eV": 4.137, "vacuum_level_change_on_adding_sheet_eV": -0.041, "rigid_work_of_separation_J_per_m2": 0.31, "spacing_between_outer_planes_A": 3.395}, "cells": [{"contact_thickness": "4 planes", "contact_strains": [0.0051, 0.0051], "area_A2": 48.72, "weight": 0.5, "values": {"electron_barrier_eV": 0.694, "hole_barrier_eV": 2.294, "work_function_of_slab_underside_eV": 4.086, "vacuum_level_change_on_adding_sheet_eV": -0.046, "rigid_work_of_separation_J_per_m2": 0.336, "spacing_between_outer_planes_A": 3.241}, "largest_force_eV_per_A": 0.006, "structure_from_learned_potential": {"cell_A": [[7.5, 0.0, 0.0], [-3.75, 6.496, 0.0], [0.0, 0.0, 28.906]], "symbols": ["Ga", "Ga", "Se", "Se", "Ga", "Ga", "Se", "Se", "Ga", "Ga", "Se", "Se", "Ga", "Ga", "Se", "Se", "Al", "Al", "Al", "Al", "Al", "Al", "Al", "Al", "Al", "Al", "Al", "Al", "Al", "Al", "Al", "Al", "Al", "Al", "Al", "Al", "Al", "Al", "Al", "Al", "Al", "Al", "Al", "Al"], "positions_A": [[-0.264, 0.803, 20.73], [-0.26, 0.796, 18.275], [-0.254, 2.966, 21.905], [-0.232, 2.957, 17.085], [-2.125, 4.044, 20.729], [-2.12, 4.048, 18.273], [-2.128, 6.218, 21.882], [-2.127, 6.217, 17.104], [3.5, 0.814, 20.729], [3.495, 0.812, 18.273], [3.5, 2.973, 21.906], [3.496, 2.992, 17.083], [1.621, 4.052, 20.744], [1.622, 4.051, 18.292], [1.617, 6.22, 21.905], [1.604, 6.203, 17.085], [-0.007, 0.0, 13.889], [2.677, 0.935, 13.89], [0.54, 2.781, 13.997], [-1.605, 4.64, 13.888], [5.356, 1.86, 13.871], [3.215, 3.723, 14.002], [1.06, 5.569, 13.992], [2.679, 5.258, 11.608], [-2.143, 6.186, 11.608], [-0.536, 1.547, 11.608], [4.822, 3.402, 11.608], [4.286, 0.619, 11.608], [2.143, 2.474, 11.608], [0.0, 4.33, 11.608], [1.607, 4.021, 9.316], [4.286, 4.949, 9.316], [5.893, 0.309, 9.316], [3.75, 2.165, 9.316], [-0.536, 5.877, 9.316], [1.072, 1.237, 9.316], [-1.072, 3.093, 9.316], [0.536, 2.784, 7.0], [3.214, 3.712, 7.0], [1.072, 5.568, 7.0], [2.679, 0.928, 7.0], [-1.607, 4.64, 7.0], [0.0, 0.0, 7.0], [5.358, 1.856, 7.0]]}, "structure_after_dft": {"cell_A": [[7.5, 0.0, 0.0], [-3.75, 6.496, 0.0], [0.0, 0.0, 28.906]], "symbols": ["Ga", "Ga", "Se", "Se", "Ga", "Ga", "Se", "Se", "Ga", "Ga", "Se", "Se", "Ga", "Ga", "Se", "Se", "Al", "Al", "Al", "Al", "Al", "Al", "Al", "Al", "Al", "Al", "Al", "Al", "Al", "Al", "Al", "Al", "Al", "Al", "Al", "Al", "Al", "Al", "Al", "Al", "Al", "Al", "Al", "Al"], "positions_A": [[-0.257, 0.802, 20.722], [-0.257, 0.798, 18.286], [-0.256, 2.967, 21.883], [-0.246, 2.962, 17.108], [-2.129, 4.049, 20.721], [-2.125, 4.052, 18.286], [-2.13, 6.216, 21.879], [-2.13, 6.216, 17.109], [3.496, 0.805, 20.721], [3.492, 0.807, 18.286], [3.496, 2.968, 21.883], [3.494, 2.979, 17.107], [1.62, 4.05, 20.726], [1.62, 4.05, 18.295], [1.619, 6.216, 21.883], [1.61, 6.21, 17.108], [-0.004, 0.0, 13.852], [2.683, 0.931, 13.852], [0.543, 2.781, 13.886], [-1.605, 4.635, 13.851], [5.358, 1.856, 13.848], [3.215, 3.718, 13.891], [1.067, 5.563, 13.887], [2.679, 5.258, 11.55], [-2.143, 6.186, 11.55], [-0.536, 1.547, 11.55], [4.822, 3.402, 11.55], [4.286, 0.619, 11.55], [2.143, 2.474, 11.55], [0.0, 4.33, 11.55], [1.607, 4.021, 9.364], [4.286, 4.949, 9.364], [5.893, 0.309, 9.364], [3.75, 2.165, 9.364], [-0.536, 5.877, 9.364], [1.072, 1.237, 9.364], [-1.072, 3.093, 9.364], [0.536, 2.784, 7.062], [3.214, 3.712, 7.062], [1.072, 5.568, 7.062], [2.679, 0.928, 7.062], [-1.607, 4.64, 7.062], [0.0, 0.0, 7.062], [5.358, 1.856, 7.062]]}}, {"contact_thickness": "5 planes", "contact_strains": [0.0051, 0.0051], "area_A2": 48.72, "weight": 0.5, "values": {"electron_barrier_eV": 0.817, "hole_barrier_eV": 2.171, "work_function_of_slab_underside_eV": 4.188, "vacuum_level_change_on_adding_sheet_eV": -0.037, "rigid_work_of_separation_J_per_m2": 0.285, "spacing_between_outer_planes_A": 3.549}, "largest_force_eV_per_A": 0.003, "structure_from_learned_potential": {"cell_A": [[7.5, 0.0, 0.0], [-3.75, 6.496, 0.0], [0.0, 0.0, 31.241]], "symbols": ["Ga", "Ga", "Se", "Se", "Ga", "Ga", "Se", "Se", "Ga", "Ga", "Se", "Se", "Ga", "Ga", "Se", "Se", "Al", "Al", "Al", "Al", "Al", "Al", "Al", "Al", "Al", "Al", "Al", "Al", "Al", "Al", "Al", "Al", "Al", "Al", "Al", "Al", "Al", "Al", "Al", "Al", "Al", "Al", "Al", "Al", "Al", "Al", "Al", "Al", "Al", "Al", "Al"], "positions_A": [[4.439, 3.524, 23.066], [4.436, 3.523, 20.618], [4.441, 5.689, 24.228], [4.435, 5.693, 19.424], [2.556, 6.763, 23.068], [2.565, 6.767, 20.617], [2.562, 8.932, 24.23], [2.548, 8.926, 19.426], [8.182, 3.522, 23.059], [8.185, 3.507, 20.604], [8.188, 5.679, 24.241], [8.209, 5.671, 19.401], [6.322, 6.756, 23.054], [6.321, 6.759, 20.596], [6.311, 8.928, 24.214], [6.32, 8.93, 19.433], [-0.013, 0.013, 16.246], [2.669, 0.924, 16.194], [0.532, 2.785, 16.191], [-1.606, 4.638, 16.182], [5.334, 1.853, 16.241], [3.205, 3.729, 16.206], [1.059, 5.568, 16.39], [2.679, 5.258, 13.914], [-2.143, 6.186, 13.914], [-0.536, 1.547, 13.914], [4.822, 3.402, 13.914], [4.286, 0.619, 13.914], [2.143, 2.474, 13.914], [0.0, 4.33, 13.914], [1.607, 4.021, 11.617], [4.286, 4.949, 11.617], [5.893, 0.309, 11.617], [3.75, 2.165, 11.617], [-0.536, 5.877, 11.617], [1.072, 1.237, 11.617], [-1.072, 3.093, 11.617], [0.536, 2.784, 9.318], [3.214, 3.712, 9.318], [1.072, 5.568, 9.318], [2.679, 0.928, 9.318], [-1.607, 4.64, 9.318], [0.0, 0.0, 9.318], [5.358, 1.856, 9.318], [-0.536, 1.547, 7.0], [2.143, 2.474, 7.0], [0.0, 4.33, 7.0], [-2.143, 6.186, 7.0], [4.822, 3.402, 7.0], [2.679, 5.258, 7.0], [4.286, 0.619, 7.0]]}, "structure_after_dft": {"cell_A": [[7.5, 0.0, 0.0], [-3.75, 6.496, 0.0], [0.0, 0.0, 31.241]], "symbols": ["Ga", "Ga", "Se", "Se", "Ga", "Ga", "Se", "Se", "Ga", "Ga", "Se", "Se", "Ga", "Ga", "Se", "Se", "Al", "Al", "Al", "Al", "Al", "Al", "Al", "Al", "Al", "Al", "Al", "Al", "Al", "Al", "Al", "Al", "Al", "Al", "Al", "Al", "Al", "Al", "Al", "Al", "Al", "Al", "Al", "Al", "Al", "Al", "Al", "Al", "Al", "Al", "Al"], "positions_A": [[4.44, 3.517, 23.237], [4.439, 3.518, 20.805], [4.441, 5.682, 24.397], [4.44, 5.685, 19.636], [2.564, 6.763, 23.239], [2.565, 6.764, 20.807], [2.564, 8.929, 24.397], [2.562, 8.927, 19.636], [8.189, 3.517, 23.237], [8.19, 3.515, 20.803], [8.19, 5.681, 24.399], [8.194, 5.68, 19.632], [6.317, 6.764, 23.236], [6.317, 6.765, 20.803], [6.315, 8.929, 24.395], [6.315, 8.93, 19.635], [-0.002, 0.003, 16.088], [2.678, 0.924, 16.081], [0.537, 2.784, 16.08], [-1.606, 4.638, 16.079], [5.354, 1.854, 16.087], [3.217, 3.714, 16.083], [1.073, 5.566, 16.1], [2.679, 5.258, 13.796], [-2.143, 6.186, 13.796], [-0.536, 1.547, 13.796], [4.822, 3.402, 13.796], [4.286, 0.619, 13.796], [2.143, 2.474, 13.796], [0.0, 4.33, 13.796], [1.607, 4.021, 11.527], [4.286, 4.949, 11.527], [5.893, 0.309, 11.527], [3.75, 2.165, 11.527], [-0.536, 5.877, 11.527], [1.072, 1.237, 11.527], [-1.072, 3.093, 11.527], [0.536, 2.784, 9.258], [3.214, 3.712, 9.258], [1.072, 5.568, 9.258], [2.679, 0.928, 9.258], [-1.607, 4.64, 9.258], [0.0, 0.0, 9.258], [5.358, 1.856, 9.258], [-0.536, 1.547, 6.968], [2.143, 2.474, 6.968], [0.0, 4.33, 6.968], [-2.143, 6.186, 6.968], [4.822, 3.402, 6.968], [2.679, 5.258, 6.968], [4.286, 0.619, 6.968]]}}], "run_times": ["starting structure from the learned potential PET-MAD, 2 runs (44 to 51 atoms): 23 to 25 s each on 16 vCPUs (AMD EPYC).", "r²SCAN+rVV10 relaxation in our DFT code, 2 runs (44 to 51 atoms): 167 to 188 s each on 16 vCPUs (AMD EPYC).", "r²SCAN+rVV10 single point in our DFT code, 2 runs (44 to 51 atoms): 72 to 85 s each on 16 vCPUs (AMD EPYC).", "r²SCAN+rVV10 single points on the whole and its two parts in our DFT code, 2 runs (44 to 51 atoms): 70 to 78 s each on 16 vCPUs (AMD EPYC).", "single point in r²SCAN+rVV10, in our DFT code, 2 runs (28 to 35 atoms): 38 to 48 s each on 8 vCPUs (AMD EPYC)."]}